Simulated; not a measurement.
{"material": "NbB on Ge(110)", "family": "metallic compounds on silicon and germanium", "design": {"semiconductor": "Ge", "face": "(110)", "contact": "NbB"}, "name": "NbB on Ge(110)", "semiconductor": "Ge", "semiconductor_face": "(110)", "contact": "NbB", "contact_structure": "relaxed from COD 1511254", "contact_space_group": "Cmcm", "spin": "none, so any magnetic order is left out", "terminating_element": null, "segregated_element": null, "method": "Periodic cells of alternating semiconductor and contact, each with two interfaces and its own orientation of the contact, which takes the strain. The learned potential PET-MAD chose each cell's endings and arrangement. Our DFT code then relaxed all but the semiconductor's middle in r²SCAN (PAW, 480 eV). A barrier joins r²SCAN's Fermi level to the bulk's HSE06 band edges through the electrostatic potential in that middle, with spin–orbit coupling in the valence edge. It and the interface energy are means of the cell's two interfaces. The interface energy is against the bulk semiconductor and the strained contact, whose strain energy is the learned potential's, at the chemical potentials given, which are in the middle of any range that is left free, and against the pure element for any added atoms. That with no reservoir has each cell at the potentials that favour it least, of those that the two crystals allow. A relaxation has settled once its forces are under 0.12 eV/Å and the next step promises under 0.03 eV, or once they are under 0.35 eV/Å and two steps have gained under 0.03 eV.", "check_against_measurements": {"summary": "This method failed its comparison with measurements on such contacts. Against published barriers of 12 compound contacts on Si and Ge, half of them sputtered nitrides and most with one reading, it was 0.30 eV off (root mean square). The difference between two contacts was 0.36 eV off, which is worse than the 0.26 eV of predicting none, and had the right sign in only 7 of 18 pairs that differ by 0.2 eV or more. Three of the nitrides, including the worst miss, had an amorphous layer at the interface, which the calculation lacks, but it fails without them too. SiGe and interface energies are unchecked. So these values are this method's, and aren't known to be a real contact's.", "properties": {}}, "known_limit": "In the comparison with measurements, six of the seven contacts on Ge whose electron barriers were calculated under 0.35 eV measure 0.49 to 0.60 eV. So a low calculated electron barrier on Ge, or a high one for holes, is probably not a real contact's.", "notes": ["with one cell, the barrier is that of the arrangement found, and another search could give a different one", "every interface is clean and at 0 K; the search lets the outer 3 to 4 Å of each crystal mix, which for a reactive metal can take up most or all of the contact, as that may be only 11 Å thick", "the search is short and can miss the lowest arrangement, and the barriers have no image lowering or band bending", "the k-mesh is shifted to leave out the zone's centre, so states at a band's very edge aren't sampled; a negative barrier means that the Fermi level lies in the band, and its size is rough", "VASP supplied the band edges' small steps from the k-mesh to the true extrema, and the spin–orbit shift"], "electron_barrier_eV": 0.37, "hole_barrier_eV": 0.28, "hse06_band_gap_eV": 0.65, "interface_energy_J_per_m2": 1.35, "interface_energy_with_no_reservoir_J_per_m2": 1.42, "values_are": "means over the cells", "cells_without_a_result": 0, "barrier_standard_error_eV": 0.14, "barrier_standard_error_is": "from the 0.14 eV by which such a contact's cells usually scatter", "chemical_potentials_against_the_elements_eV": {"Ge": 0.0, "Nb": -0.85, "B": -0.85}, "cells": [{"contact_face": "(010)", "contact_strains_percent": [-0.7, -2.4], "area_angstrom2": 91.1, "formula": "B54Ge105Nb55", "electron_barrier_eV": 0.37, "hole_barrier_eV": 0.28, "interface_energy_J_per_m2": 1.35, "k_mesh": [4, 4, 1], "largest_force_eV_per_angstrom": 0.081, "relaxation_settled": true, "thickest_mixed_layer_angstrom": 0.1, "contact_atoms": 109, "contact_atoms_over_3.6_angstrom_from_the_semiconductors": 73, "structure_from_the_learned_potential": {"lattice_angstrom": [[8.027, 5.676, 0.0], [-8.027, 5.676, 0.0], [-3.787, -0.316, 39.663]], "species": ["Nb", "Nb", "Nb", "Nb", "Nb", "Nb", "Nb", "Nb", "Nb", "B", "B", "B", "B", "B", "B", "B", "B", "B", "B", "B", "B", "B", "B", "B", "B", "B", "B", "Nb", "Nb", "Nb", "Nb", "Nb", "Nb", "Nb", "Nb", "Nb", "Ge", "Ge", "Ge", "Ge", "Ge", "Ge", "Ge", "Ge", "Ge", "Ge", "Ge", "Ge", "Ge", "Ge", "Ge", "Ge", "Ge", "Ge", "Ge", "Ge", "Ge", "Ge", "Ge", "Ge", "Ge", "Ge", "Ge", "Ge", "Ge", "Ge", "Ge", "Ge", "Ge", "Ge", "Ge", "Ge", "Ge", "Ge", "Ge", "Ge", "Ge", "Ge", "Ge", "Ge", "Ge", "Ge", "Ge", "Ge", "Ge", "Ge", "Ge", "Ge", "Ge", "Ge", "Ge", "Ge", "Ge", "Ge", "Ge", "Ge", "Ge", "Ge", "Ge", "Ge", "Ge", "Ge", "Ge", "Ge", "Ge", "Ge", "Ge", "Ge", "Ge", "Ge", "Ge", "Ge", "Ge", "Ge", "Ge", "Ge", "Ge", "Ge", "Ge", "Ge", "Ge", "Ge", "Ge", "Ge", "Ge", "Ge", "Ge", "Ge", "Ge", "Ge", "Ge", "Ge", "Ge", "Ge", "Ge", "Ge", "Ge", "Nb", "Ge", "Ge", "Ge", "Ge", "Nb", "Nb", "Nb", "Nb", "Nb", "Nb", "Nb", "Nb", "Nb", "B", "B", "B", "B", "B", "B", "B", "B", "B", "B", "B", "B", "B", "B", "B", "B", "B", "B", "Nb", "Nb", "Nb", "Nb", "Nb", "Nb", "Nb", "Nb", "Nb", "Nb", "Nb", "Nb", "Nb", "Nb", "Nb", "Nb", "Nb", "Nb", "B", "B", "B", "B", "B", "B", "B", "B", "B", "B", "B", "B", "B", "B", "B", "B", "B", "B", "Nb", "Nb", "Nb", "Nb", "Nb", "Nb", "Nb", "Nb", "Nb"], "cartesian_positions_angstrom": [[2.793, 3.853, -16.727], [-0.781, 8.909, -16.726], [5.464, 5.754, -16.719], [-3.452, 7.008, -16.719], [0.115, 1.966, -16.715], [-6.13, 5.121, -16.715], [1.006, 6.381, -16.716], [3.683, 8.278, -16.692], [-1.671, 4.485, -16.692], [-3.008, 9.219, -15.935], [1.438, 8.587, -15.926], [0.574, 4.176, -15.926], [3.224, 6.057, -15.925], [-5.672, 7.325, -15.92], [-1.213, 6.705, -15.923], [-0.342, 11.114, -15.919], [-2.116, 2.286, -15.889], [-3.898, 4.8, -15.888], [4.126, 4.795, -15.026], [-2.114, 7.966, -15.025], [1.471, 2.91, -15.015], [0.542, 9.853, -15.014], [2.324, 7.314, -15.006], [-0.31, 5.449, -15.006], [-4.784, 6.066, -14.992], [-1.229, 1.021, -14.99], [-3.007, 3.543, -14.907], [-7.018, 6.382, -14.126], [4.534, 6.976, -14.13], [-2.519, 5.783, -14.126], [-1.692, 10.17, -14.108], [-5.296, 3.851, -14.115], [-4.322, 8.269, -14.106], [-0.716, 3.238, -14.115], [0.096, 7.67, -14.104], [1.918, 5.093, -14.104], [-1.264, 1.089, -12.553], [-4.747, 5.993, -12.55], [2.297, 7.374, -12.524], [-0.281, 5.387, -12.52], [-3.008, 3.535, -12.521], [-2.078, 8.0, -12.402], [4.092, 4.764, -12.399], [1.572, 2.749, -12.305], [0.433, 10.017, -12.299], [6.125, 6.876, -10.067], [2.072, 7.014, -10.054], [-0.056, 5.759, -10.051], [-4.111, 5.898, -10.064], [-2.036, 7.225, -10.018], [4.051, 5.547, -10.016], [1.877, 1.602, -9.988], [0.138, 11.174, -9.986], [-2.008, 2.806, -8.119], [-4.008, 4.29, -8.12], [2.071, 8.473, -8.057], [-0.06, 4.298, -8.056], [-1.997, 8.547, -7.981], [4.007, 4.223, -7.982], [1.941, 2.914, -7.96], [0.069, 9.857, -7.961], [2.007, 7.095, -6.02], [-2.007, 7.095, -6.02], [6.02, 7.095, -6.02], [-6.02, 7.095, -6.02], [-4.013, 5.676, -6.02], [0.0, 0.0, -6.02], [0.0, 5.676, -6.02], [4.013, 5.676, -6.02], [-4.013, 4.257, -4.013], [0.0, 9.932, -4.013], [0.0, 4.257, -4.013], [4.013, 4.257, -4.013], [-2.007, 8.514, -4.013], [2.007, 2.838, -4.013], [2.007, 8.514, -4.013], [-2.007, 2.838, -4.013], [-2.007, 7.095, -2.007], [-6.02, 7.095, -2.007], [2.007, 7.095, -2.007], [6.02, 7.095, -2.007], [-8.027, 5.676, -2.007], [4.013, 5.676, -2.007], [-4.013, 5.676, -2.007], [0.0, 5.676, -2.007], [0.0, 9.932, 0.0], [4.013, 4.257, 0.0], [-4.013, 4.257, 0.0], [0.0, 4.257, 0.0], [2.007, 2.838, 0.0], [-2.007, 2.838, 0.0], [-2.007, 8.514, 0.0], [2.007, 8.514, 0.0], [-6.02, 7.095, 2.007], [6.02, 7.095, 2.007], [-2.007, 7.095, 2.007], [2.007, 7.095, 2.007], [4.013, 5.676, 2.007], [0.0, 5.676, 2.007], [-8.027, 5.676, 2.007], [-4.013, 5.676, 2.007], [4.013, 4.257, 4.013], [0.0, 4.257, 4.013], [0.0, 9.932, 4.013], [-4.013, 4.257, 4.013], [-2.007, 2.838, 4.013], [2.007, 8.514, 4.013], [2.007, 2.838, 4.013], [-2.007, 8.514, 4.013], [6.02, 7.095, 6.02], [2.007, 7.095, 6.02], [-6.02, 7.095, 6.02], [-2.007, 7.095, 6.02], [0.0, 5.676, 6.02], [-4.013, 5.676, 6.02], [4.013, 5.676, 6.02], [0.0, 0.0, 6.02], [0.028, 9.876, 7.967], [-2.041, 8.568, 7.966], [3.982, 4.268, 8.022], [2.035, 8.503, 8.019], [-3.984, 4.226, 8.032], [1.976, 2.865, 8.036], [-0.031, 4.298, 8.091], [-1.977, 2.796, 8.089], [0.054, 11.225, 9.967], [-2.07, 7.213, 9.964], [3.991, 5.649, 10.038], [2.026, 7.12, 10.035], [-0.058, 5.813, 10.079], [1.888, 1.535, 10.083], [-3.895, 5.542, 10.085], [6.074, 6.96, 10.08], [1.319, 3.023, 12.243], [-3.321, 4.05, 12.251], [0.434, 10.286, 12.29], [-2.432, 8.151, 12.293], [-5.012, 6.378, 12.357], [3.901, 5.038, 12.446], [2.135, 7.716, 12.447], [-0.579, 5.728, 12.544], [-1.416, 1.353, 12.545], [-0.122, 7.995, 14.034], [6.153, 4.769, 14.036], [-0.997, 3.544, 14.057], [1.686, 5.431, 14.054], [4.345, 7.331, 14.056], [-5.46, 4.177, 14.093], [3.462, 2.91, 14.091], [0.783, 1.02, 14.127], [-2.779, 6.068, 14.128], [-5.012, 6.38, 14.91], [-3.231, 3.854, 14.958], [1.233, 3.231, 14.96], [2.112, 7.636, 14.97], [3.915, 5.125, 14.97], [-1.454, 1.324, 14.972], [-0.544, 5.762, 14.972], [0.339, 10.164, 14.995], [-2.338, 8.273, 14.995], [3.014, 6.381, 15.863], [-2.338, 2.596, 15.874], [0.34, 4.49, 15.875], [1.223, 8.896, 15.896], [4.805, 3.865, 15.896], [-1.431, 7.021, 15.898], [7.459, 5.741, 15.899], [-4.122, 5.112, 15.9], [2.124, 1.973, 15.9], [0.786, 6.697, 16.671], [5.243, 6.064, 16.672], [3.463, 8.577, 16.685], [-1.883, 4.797, 16.685], [2.566, 4.184, 16.685], [-0.115, 2.287, 16.687], [-6.347, 5.434, 16.687], [-3.676, 7.326, 16.687], [-0.999, 9.217, 16.691], [2.122, 1.966, 18.532], [7.476, 5.75, 18.537], [4.799, 3.858, 18.537], [0.34, 4.492, 18.534], [-2.338, 2.596, 18.534], [3.014, 6.382, 18.535], [-1.444, 7.011, 18.538], [-4.118, 5.118, 18.533], [1.232, 8.903, 18.54], [-0.107, 2.281, 19.31], [5.244, 6.065, 19.312], [2.57, 4.175, 19.31], [-1.89, 4.804, 19.312], [3.46, 8.587, 19.316], [0.786, 6.698, 19.315], [-3.673, 7.327, 19.314], [-6.35, 5.433, 19.317], [-0.997, 9.219, 19.317], [0.786, 1.019, 20.318], [6.137, 4.804, 20.319], [3.461, 2.913, 20.316], [-0.998, 3.543, 20.315], [4.352, 7.327, 20.318], [1.677, 5.437, 20.317], [-2.782, 6.066, 20.318], [-5.457, 4.173, 20.322], [-0.106, 7.958, 20.323], [-1.444, 1.334, 21.092], [3.907, 5.122, 21.092], [1.231, 3.228, 21.087], [-3.228, 3.858, 21.095], [2.122, 7.643, 21.103], [-0.552, 5.752, 21.095], [-5.012, 6.379, 21.094], [0.341, 10.164, 21.104], [-2.336, 8.274, 21.096]]}, "structure_relaxed_in_r2scan": {"lattice_angstrom": [[8.027, 5.676, 0.0], [-8.027, 5.676, 0.0], [-3.769, -0.36, 39.551]], "species": ["Nb", "Nb", "Nb", "Nb", "Nb", "Nb", "Nb", "Nb", "Nb", "B", "B", "B", "B", "B", "B", "B", "B", "B", "B", "B", "B", "B", "B", "B", "B", "B", "B", "Nb", "Nb", "Nb", "Nb", "Nb", "Nb", "Nb", "Nb", "Nb", "Ge", "Ge", "Ge", "Ge", "Ge", "Ge", "Ge", "Ge", "Ge", "Ge", "Ge", "Ge", "Ge", "Ge", "Ge", "Ge", "Ge", "Ge", "Ge", "Ge", "Ge", "Ge", "Ge", "Ge", "Ge", "Ge", "Ge", "Ge", "Ge", "Ge", "Ge", "Ge", "Ge", "Ge", "Ge", "Ge", "Ge", "Ge", "Ge", "Ge", "Ge", "Ge", "Ge", "Ge", "Ge", "Ge", "Ge", "Ge", "Ge", "Ge", "Ge", "Ge", "Ge", "Ge", "Ge", "Ge", "Ge", "Ge", "Ge", "Ge", "Ge", "Ge", "Ge", "Ge", "Ge", "Ge", "Ge", "Ge", "Ge", "Ge", "Ge", "Ge", "Ge", "Ge", "Ge", "Ge", "Ge", "Ge", "Ge", "Ge", "Ge", "Ge", "Ge", "Ge", "Ge", "Ge", "Ge", "Ge", "Ge", "Ge", "Ge", "Ge", "Ge", "Ge", "Ge", "Ge", "Ge", "Ge", "Ge", "Ge", "Ge", "Nb", "Ge", "Ge", "Ge", "Ge", "Nb", "Nb", "Nb", "Nb", "Nb", "Nb", "Nb", "Nb", "Nb", "B", "B", "B", "B", "B", "B", "B", "B", "B", "B", "B", "B", "B", "B", "B", "B", "B", "B", "Nb", "Nb", "Nb", "Nb", "Nb", "Nb", "Nb", "Nb", "Nb", "Nb", "Nb", "Nb", "Nb", "Nb", "Nb", "Nb", "Nb", "Nb", "B", "B", "B", "B", "B", "B", "B", "B", "B", "B", "B", "B", "B", "B", "B", "B", "B", "B", "Nb", "Nb", "Nb", "Nb", "Nb", "Nb", "Nb", "Nb", "Nb"], "cartesian_positions_angstrom": [[2.773, 3.902, -16.658], [-0.805, 8.953, -16.66], [5.442, 5.798, -16.665], [-3.476, 7.06, -16.66], [0.094, 2.012, -16.66], [-6.155, 5.17, -16.661], [0.983, 6.43, -16.667], [3.656, 8.319, -16.656], [-1.689, 4.54, -16.656], [-3.029, 9.267, -15.85], [1.42, 8.635, -15.871], [0.548, 4.223, -15.874], [3.21, 6.106, -15.87], [-5.703, 7.375, -15.842], [-1.243, 6.75, -15.871], [-0.359, 11.157, -15.852], [-2.137, 2.335, -15.847], [-3.922, 4.845, -15.84], [4.113, 4.852, -14.952], [-2.14, 8.011, -14.95], [1.434, 2.964, -14.943], [0.527, 9.892, -14.946], [2.302, 7.356, -14.956], [-0.337, 5.496, -14.959], [-4.812, 6.114, -14.94], [-1.249, 1.063, -14.946], [-3.027, 3.588, -14.901], [-7.054, 6.423, -14.05], [4.522, 7.045, -14.084], [-2.552, 5.816, -14.081], [-1.693, 10.222, -14.028], [-5.303, 3.895, -14.064], [-4.362, 8.32, -14.024], [-0.76, 3.28, -14.07], [0.076, 7.706, -14.05], [1.896, 5.145, -14.052], [-1.358, 1.266, -12.436], [-4.73, 5.958, -12.454], [2.309, 7.462, -12.44], [-0.334, 5.374, -12.451], [-3.075, 3.684, -12.196], [-2.125, 8.066, -12.355], [4.1, 4.786, -12.368], [1.542, 2.769, -12.213], [0.438, 10.055, -12.251], [6.151, 6.835, -9.999], [2.077, 7.004, -10.018], [-0.075, 5.799, -10.023], [-4.121, 5.908, -10.004], [-2.064, 7.254, -9.997], [4.062, 5.543, -9.998], [1.856, 1.588, -9.928], [0.159, 11.148, -9.93], [-2.002, 2.805, -8.109], [-4.007, 4.284, -8.099], [2.081, 8.474, -8.037], [-0.072, 4.306, -8.05], [-2.005, 8.561, -7.965], [3.998, 4.217, -7.973], [1.928, 2.931, -7.941], [0.073, 9.831, -7.931], [2.007, 7.095, -6.02], [-2.007, 7.095, -6.02], [6.02, 7.095, -6.02], [-6.02, 7.095, -6.02], [-4.013, 5.676, -6.02], [0.0, 0.0, -6.02], [0.0, 5.676, -6.02], [4.013, 5.676, -6.02], [-4.013, 4.257, -4.013], [0.0, 9.932, -4.013], [0.0, 4.257, -4.013], [4.013, 4.257, -4.013], [-2.007, 8.514, -4.013], [2.007, 2.838, -4.013], [2.007, 8.514, -4.013], [-2.007, 2.838, -4.013], [-2.007, 7.095, -2.007], [-6.02, 7.095, -2.007], [2.007, 7.095, -2.007], [6.02, 7.095, -2.007], [-8.027, 5.676, -2.007], [4.013, 5.676, -2.007], [-4.013, 5.676, -2.007], [0.0, 5.676, -2.007], [0.0, 9.932, 0.0], [4.013, 4.257, 0.0], [-4.013, 4.257, 0.0], [0.0, 4.257, 0.0], [2.007, 2.838, 0.0], [-2.007, 2.838, 0.0], [-2.007, 8.514, 0.0], [2.007, 8.514, 0.0], [-6.02, 7.095, 2.007], [6.02, 7.095, 2.007], [-2.007, 7.095, 2.007], [2.007, 7.095, 2.007], [4.013, 5.676, 2.007], [0.0, 5.676, 2.007], [-8.027, 5.676, 2.007], [-4.013, 5.676, 2.007], [4.013, 4.257, 4.013], [0.0, 4.257, 4.013], [0.0, 9.932, 4.013], [-4.013, 4.257, 4.013], [-2.007, 2.838, 4.013], [2.007, 8.514, 4.013], [2.007, 2.838, 4.013], [-2.007, 8.514, 4.013], [6.02, 7.095, 6.02], [2.007, 7.095, 6.02], [-6.02, 7.095, 6.02], [-2.007, 7.095, 6.02], [0.0, 5.676, 6.02], [-4.013, 5.676, 6.02], [4.013, 5.676, 6.02], [0.0, 0.0, 6.02], [0.037, 9.86, 7.943], [-2.043, 8.586, 7.943], [3.984, 4.269, 8.006], [2.036, 8.5, 8.007], [-3.998, 4.226, 8.024], [1.991, 2.869, 8.023], [-0.029, 4.29, 8.084], [-1.977, 2.804, 8.085], [0.089, 11.207, 9.929], [-2.094, 7.238, 9.928], [3.999, 5.659, 10.012], [2.024, 7.109, 10.012], [-0.082, 5.848, 10.027], [1.885, 1.54, 10.06], [-3.893, 5.556, 10.059], [6.103, 6.921, 10.028], [1.341, 3.032, 12.213], [-3.348, 4.055, 12.209], [0.464, 10.311, 12.273], [-2.467, 8.132, 12.273], [-5.016, 6.384, 12.331], [3.934, 5.03, 12.406], [2.088, 7.735, 12.407], [-0.557, 5.688, 12.477], [-1.45, 1.402, 12.481], [-0.144, 8.001, 13.99], [6.168, 4.765, 13.993], [-1.001, 3.545, 14.031], [1.684, 5.412, 14.021], [4.337, 7.354, 14.025], [-5.465, 4.184, 14.037], [3.461, 2.908, 14.038], [0.777, 1.024, 14.078], [-2.781, 6.066, 14.077], [-5.015, 6.384, 14.878], [-3.23, 3.863, 14.916], [1.227, 3.228, 14.916], [2.1, 7.628, 14.916], [3.922, 5.138, 14.918], [-1.462, 1.323, 14.932], [-0.544, 5.768, 14.932], [0.34, 10.167, 14.933], [-2.344, 8.275, 14.934], [3.011, 6.383, 15.822], [-2.341, 2.603, 15.829], [0.336, 4.488, 15.83], [1.219, 8.898, 15.835], [4.804, 3.867, 15.835], [-1.44, 7.021, 15.854], [7.462, 5.745, 15.854], [-4.121, 5.112, 15.854], [2.117, 1.978, 15.855], [0.781, 6.7, 16.634], [5.241, 6.067, 16.633], [3.456, 8.585, 16.633], [-1.89, 4.809, 16.644], [2.567, 4.181, 16.632], [-0.114, 2.283, 16.644], [-6.352, 5.436, 16.642], [-3.678, 7.329, 16.642], [-1.002, 9.221, 16.642], [2.119, 1.966, 18.489], [7.472, 5.751, 18.49], [4.796, 3.86, 18.489], [0.337, 4.492, 18.484], [-2.342, 2.6, 18.485], [3.011, 6.384, 18.476], [-1.45, 7.015, 18.491], [-4.124, 5.123, 18.49], [1.227, 8.906, 18.489], [-0.112, 2.283, 19.259], [5.24, 6.069, 19.256], [2.567, 4.177, 19.256], [-1.892, 4.806, 19.258], [3.456, 8.589, 19.258], [0.782, 6.699, 19.257], [-3.678, 7.33, 19.259], [-6.354, 5.435, 19.26], [-1.002, 9.222, 19.263], [0.784, 1.02, 20.269], [6.133, 4.805, 20.273], [3.457, 2.914, 20.271], [-1.002, 3.545, 20.268], [4.348, 7.329, 20.272], [1.673, 5.439, 20.27], [-2.787, 6.069, 20.272], [-5.461, 4.176, 20.273], [-0.112, 7.961, 20.276], [-1.446, 1.338, 21.04], [3.902, 5.123, 21.036], [1.226, 3.231, 21.034], [-3.23, 3.857, 21.039], [2.118, 7.643, 21.042], [-0.555, 5.752, 21.042], [-5.017, 6.383, 21.043], [0.337, 10.167, 21.046], [-2.341, 8.277, 21.043]]}}], "notes_on_the_results": {"notes": ["the search could add or remove atoms at the chemical potentials given, as if from a reservoir, and the interface energy includes what that gained; had the two crystals been their only source, with pure elements left over, the same cells would give 1.42 J/m², or less if those elements reacted in turn"]}, "run_times": ["structure search with the learned potential PET-MAD, 6 runs (104 to 222 atoms): 660 to 1,410 s each on 16 vCPUs (AMD EPYC).", "r²SCAN relaxation in our DFT code (214 atoms): 768 s on 16 vCPUs (AMD EPYC).", "r²SCAN single point in our DFT code (214 atoms): 585 s on 60 vCPUs (AMD EPYC)."]}